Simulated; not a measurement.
{"formula": "Bi3SbTe6", "space_group": "R-3m", "property": "self-trapping of a carrier as a small polaron", "of": {"carrier": "electron"}, "method": {"name": "r²SCAN+rVV10 supercell at one k-point, searched from several distortions in PBEsol, with the carrier's self-interaction avoided by taking its energy from an orbital of the distorted, neutral cell and its forces from a run with a twentieth of it", "program": "VASP 6.6.1, with our DFT code for the permittivities", "known_error": "In 34 cases in oxides and halides, of which only three were free holes, it agreed with measurement on whether a carrier traps itself."}, "notes": ["A starting distortion around a single atom was calculated for Bi and Sb, and for no other element.", "Only a few of the crystal's bonds and sites were distorted, so a trap elsewhere isn't ruled out.", "The values leave out spin–orbit coupling.", "The remaining notes are on the crystal's structure and ground state.", "The ground state's band edges weren't searched for again with spin–orbit coupling, so its gap with that may be too wide. The ground state's two gaps alone don't show whether spin–orbit coupling has inverted the bands.", "Without spin–orbit coupling, the gap in r²SCAN+rVV10 of a compound of Pb, Bi or Po can be far wider than the real one, as it is in PbTe and Bi₂Te₃.", "With spin–orbit coupling a gap in r²SCAN+rVV10 is usually too narrow, unless the bands are inverted, so it needn't be nearer the real one than the gap without."], "values": {"trapping_energy_eV": 0.0}, "structure": {"cell": {"a": 8.737, "c": 31.327}, "sites": [["Bi", "18h", 0.1659, 0.8341, 0.7316], ["Sb", "6c", 0, 0, 0.3972], ["Te", "3a", 0, 0, 0], ["Te", "6c", 0, 0, 0.2126], ["Te", "9e", 0.5, 0, 0], ["Te", "18h", 0.162, 0.838, 0.5481]], "relaxed_in": "r²SCAN+rVV10", "starting_structure": "an ordered model of a disordered alloy, made by putting other elements into a structure from the Materials Project or the Crystallography Open Database and relaxing it with the learned potential PET-OMat"}, "ground_state": {"method": "r²SCAN+rVV10", "program": "our DFT code", "energy_above_hull_meV_per_atom": 0, "magnetic_order": "none"}, "notes_on_the_results": {"notes": ["The supercell has 60 atoms, and its images lie 11.6 Å apart. In that cell, at one mean-value k-point, away from Γ, VASP relaxed four starting distortions with PBEsol, in which none bound the electron, and then the likeliest of them with r²SCAN+rVV10. In r²SCAN+rVV10, at that k-point, the undistorted cell's lowest empty orbital is 41% on Te, 32% on Bi and 26% on Sb, counting only what lies within spheres about the atoms, which would miss much of it if it is s-like.", "No self-trapped electron was found. From the likeliest starting structure it spread too far to count as localised in both functionals, even when the forces that it exerts on the atoms were artificially increased. So the trapping energy is given as 0. A large polaron, wider than the cell, isn't ruled out."]}, "run_times": {"this_property": ["Our DFT code, r²SCAN single point (20 atoms, 16 k-points): 9 s on 4 vCPUs (AMD EPYC).", "Our DFT code, r²SCAN single point (20 atoms, 108 k-points): 12 s on 16 vCPUs (AMD EPYC).", "Our DFT code, r²SCAN single point with band energies, 2 runs (20 atoms, 36 k-points): 12 s (bands at 14 k-points) and 15 s (bands at 39 k-points) on 16 vCPUs (AMD EPYC).", "Our DFT code, r²SCAN DFPT Γ-point phonons, permittivity and Born charges with their ground state (20 atoms, 108 k-points, 108-point k-mesh for the density and further k-points of its own for the field's response): 15 min on 16 vCPUs (Intel Xeon)."]}}